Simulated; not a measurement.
{"formula": "ZnMnRuO6", "space_group": "P4_2nm", "property": "effective masses", "method": {"name": "r²SCAN+U without spin–orbit coupling or phonons, as the bare bands' conductivity masses, averaged over each edge's carriers at 300 K", "program": "The DFT code and BoltzTraP2 26.3.1"}, "notes": ["A carrier's mass is the harmonic mean over directions.", "The distance to the next band is the least at one k-point, among the states within 0.1 eV of the edge.", "The moments are held in their order, which a real crystal may have lost at 300 K. Another order, even of nearly the same energy, can halve or double a heavy mass.", "These masses can depend strongly on the U, and with the same U two codes differed by a quarter in one of our tests. Real carriers in such a crystal may hop as small polarons, which are left out.", "The remaining notes are on the crystal's structure and ground state.", "r²SCAN+U can choose the wrong magnetic order, or give one to a crystal that really has none."], "caution": "Some of these results are doubtful; see the notes after them.", "structure": {"cell": {"a": 4.513, "c": 8.928}, "sites": [["Zn", "2a", 0, 0, 0], ["Mn", "2a", 0, 0, 0.3342], ["Ru", "2a", 0, 0, 0.6697], ["O", "4c", 0.1863, 0.1863, 0.4986], ["O", "4c", 0.2074, 0.2074, 0.8232], ["O", "4c", 0.2037, 0.2037, 0.1744]], "relaxed_in": "r²SCAN+U (U = 1.7 eV on Mn)", "starting_structure": "a calculated one from the Alexandria database"}, "values": {"electron_mass_mₑ": 5.9, "electron_masses_by_direction_mₑ": {"in the ab plane": 4.8, "along c": 10}, "electron_density_of_states_mass_mₑ": 7.1, "effective_density_of_conduction_states_at_300_K_per_cm3": 4.7e+20, "distance_to_the_next_conduction_band_of_its_spin_eV": 0.0, "hole_mass_mₑ": 3.9, "hole_masses_by_direction_mₑ": {"in the ab plane": 3.8, "along c": 4.1}, "hole_density_of_states_mass_mₑ": 7.2, "effective_density_of_valence_states_at_300_K_per_cm3": 4.9e+20, "distance_to_the_next_valence_band_of_its_spin_eV": 0.0}, "ground_state": {"method": "r²SCAN+U", "program": "dft", "energy_above_hull_meV_per_atom": 73, "magnetic_order": "antiferromagnetic"}, "notes_on_the_results": {"notes": ["Two bands of one spin meet at the conduction bottom, to within 5 meV.", "The gap of these bands, 0.21 eV, is well under HSE06's, 1.18, but HSE06 can overstate the gaps of such compounds, so either may be the nearer.", "The real crystal may be a metal, without these band edges.", "The magnetic cell is twice as large as the crystal's primitive cell. That folds the bands, so the next band can be the same one, brought from another wavevector.", "The remaining notes are on the crystal's structure and ground state.", "The crystal has moments on Ru, which has no U, and in our tests on such compounds so narrow a gap in r²SCAN+U was typically a seventh of HSE06's.", "The ground state leaves out spin–orbit coupling, which is strong on Ru, and can change or remove the moments, and with them the order and any gap."], "on_the_method": {"known_error": "We have no test on magnets or on bands as narrow as its electrons' and holes', whose masses depend strongly on the functional and the U, and whose real carriers often hop as small polarons."}}, "run_times": {"this_property": ["r²SCAN+U single point with band energies, 7 runs (36 atoms, 243 k-points, spin-polarised): from 48 s (bands at 1 k-point) to 6.0 min (bands at 320 k-points) on 16 vCPUs (AMD EPYC), summing to 21 min.", "BoltzTraP2, band interpolation and Boltzmann transport (36 atoms, 16 bands, 384 irreducible k-points): 14 s on 4 vCPUs (AMD EPYC).", "Together these used 5.5 vCPU-hours."]}}